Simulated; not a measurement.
{"formula": "Cd4BeTe5", "space_group": "I-4", "property": "surface energy and band edges", "of": {"face": "(1 1 0)", "termination": "half a plane of Te, with Cd at 0.75 Å beneath it as cut"}, "method": {"name": "r²SCAN+rVV10 on a slab, with HSE06 for the band edges that are marked so", "program": "dft", "known_error": "In our tests on ten faces, ionisation energies were on average 0.4 eV off in HSE06 and 0.8 in r²SCAN, and up to 1.1 and 1.7 too low (MgO), and seven faces' affinities 0.3 and 0.4 eV off on average, and up to 0.9 and 1.2; the surface energy is untested."}, "notes": ["The band edges are the crystal's own, and leave out the face's states in the gap.", "The cut leaves half of one plane on each side, and a face that ends in a whole plane can have very different values.", "The cut breaks 8.9 Cd–Te (2.81 to 2.83 Å) bonds per nm², for the two new faces together.", "The slab is bare and stoichiometric. A learned potential (PET-OMat) chose its cut and starting positions, from which r²SCAN+rVV10 relaxed it, with its middle held. A reconstruction may have been missed.", "The remaining notes are on the crystal's structure and ground state.", "The gap in r²SCAN+rVV10 is typically 20 to 30% too narrow, by our tests.", "With spin–orbit coupling a gap in r²SCAN+rVV10 is usually too narrow, so it needn't be nearer the real one than the gap without."], "caution": "Some of these results are doubtful; see the notes after them.", "structure": {"cell": {"a": 9.977, "c": 6.362}, "sites": [["Cd", "8g", 0.1027, 0.2914, 0.4993], ["Be", "2a", 0, 0, 0], ["Te", "2c", 0, 0.5, 0.25], ["Te", "8g", 0.0872, 0.817, 0.7801]], "relaxed_in": "r²SCAN+rVV10", "starting_structure": "a calculated one, made by putting other elements into a structure from the Materials Project or the Crystallography Open Database and relaxing it with the learned potential PET-OMat", "slab": {"atoms": 60, "thickness_A": 21.2, "surface_cell": {"a": 6.36, "b": 14.11, "gamma": 90.0}}}, "values": {"surface_energy_J_per_m2": 0.62, "ionisation_energy_eV": 5.87, "electron_affinity_eV": 4.27, "ionisation_energy_hse06_eV": 6.11, "electron_affinity_hse06_eV": 4.13, "gap_at_face_eV": 0.94, "filled_surface_states_above_valence_top_eV": 0.66, "tensile_surface_stress_averaged_over_directions_N_per_m": 0.2, "outer_atoms_move_out_from_slab_middle_A": {"Te": 0.18}}, "ground_state": {"method": "r²SCAN+rVV10", "program": "dft", "energy_above_hull_meV_per_atom": 11, "magnetic_order": "none"}, "notes_on_the_results": {"notes": ["Relaxing moves Cd atoms by up to 1.3 Å, so the values are of a face that has rearranged, and may no longer end as it was cut.", "The values leave out spin–orbit coupling, which takes the crystal's gap from 1.59 to 1.33 eV, and can move both band edges."]}, "run_times": {"this_property": ["The learned potential PET-OMat, first guess at the structure, which DFT may not use (10 atoms): 9 s on 4 vCPUs (Intel Xeon).", "The learned potential PET-OMat, screening and relaxations of candidate slabs, 4 runs (at most 128 atoms): from 57 s (1 face) to 5.7 min (15 faces) on 16 vCPUs, summing to 8.9 min.", "r²SCAN+rVV10 relaxation in a fixed cell (50 atoms, 3 k-points, cell with vacuum, 4 steps): 3.7 min on 4 vCPUs (Intel Xeon Platinum 8259CL).", "r²SCAN+rVV10 relaxation in a fixed cell, 5 runs (cell with vacuum): from 63 s (50 atoms, 3 k-points, 4 steps) to 2.5 min (80 atoms, 3 k-points, 5 steps) on 16 vCPUs, summing to 9.4 min.", "r²SCAN+rVV10 single point, 13 runs: from 23 s (50 atoms, 2 k-points, cell with vacuum) to 3.1 min (40 atoms, 49 k-points, cell with vacuum) on 16 vCPUs, summing to 19 min.", "r²SCAN+rVV10 single point, 5 runs: from 19 s (10 atoms, 45 k-points) to 46 s (20 atoms, 32 k-points) on 4 vCPUs, summing to 2.7 min.", "r²SCAN+rVV10 single point (80 atoms, 4 k-points, cell with vacuum): 5 s on one H100 GPU.", "r²SCAN+rVV10 single point with band energies, 3 runs (cell with vacuum): from 4.8 min (80 atoms, 4 k-points, bands at 10 k-points) to 5.9 min (60 atoms, 8 k-points, bands at 14 k-points) on 16 vCPUs (AMD EPYC), summing to 16 min.", "r²SCAN+rVV10 single point with band energies (10 atoms, 45 k-points, bands at 1 k-point): 11 s on 4 vCPUs (Intel Xeon Platinum 8488C).", "HSE06 single point (10 atoms, 45 k-points): 16 s on 16 vCPUs (AMD EPYC).", "HSE06 single point (50 atoms, 2 k-points, cell with vacuum): 56 min on 32 vCPUs (AMD EPYC).", "HSE06 single point, 2 runs (2 k-points, cell with vacuum): 12 min (40 atoms) and 31 min (50 atoms) on 16 vCPUs (AMD EPYC).", "Together these used 56 vCPU-hours and 5 s of an H100.", "These runs were for 5 cuts of its faces together."]}}